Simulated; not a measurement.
{"formula": "YSc2MgAu4", "space_group": "R-3m", "property": "optical response and colour of a metal", "method": {"name": "r²SCAN", "program": "dft", "known_error": "In our tests on 21 metals, its reflectance near 633 nm missed the measured one by 4 percentage points in the median, but by 19 to 28 in copper, TiN and AuAl₂, and in an earlier test by 38 in VN."}, "notes": ["The spectrum is that of independent particles, without local fields or spin–orbit coupling. The free electrons' damping isn't calculated, but taken as 0.1 eV. The transitions between bands are smeared by 0.1 eV, and their lifetimes, which would smooth peaks and dips, are left out.", "A reflectance is a flat surface's at normal incidence, and the colour is that of its mirror reflection in daylight. They and ε are means over polarisations. The film is free-standing and has that mean ε, and the sunlight is AM1.5G. The sphere is far smaller than the wavelength, and a value for a range is a mean over photon energy.", "r²SCAN puts the filled d bands of Au too high, so any transitions from them begin too low, in a true metal by some tenths of an eV.", "The lowest plasmon is taken as the first energy at which ε₁ rises through zero with an ε₂ under 2, or under 5 if that zero is sharp. The strongest peak of energy loss can lie far higher. Over 8 eV ε₁ often grazes zero, so the plasmon can be many eV wide, and another zero could have counted. Its energy hasn't been tested against measurement."], "structure": {"cell": {"a": 4.743, "c": 24.624}, "sites": [["Y", "3a", 0, 0, 0], ["Sc", "6c", 0, 0, 0.2431], ["Mg", "3b", 0, 0, 0.5], ["Au", "6c", 0, 0, 0.1236], ["Au", "6c", 0, 0, 0.3881]], "relaxed_in": "r²SCAN", "starting_structure": "a calculated one from the Alexandria database"}, "values": {"unscreened_plasma_energy_of_free_electrons_eV": 3.87, "least_unscreened_plasma_energy_over_polarisations_eV": 3.76, "polarisation_of_plasmon_and_onset": "none, as they are those of the mean ε", "lowest_plasmon_eV": 11.97, "interband_onset_eV": null, "reflectance_percent": {"450 nm": 41, "550 nm": 51, "633 nm": 59, "650 nm": 60}, "permittivity_at_633_nm": {"ε1": -6.5, "ε2": 11}, "interband_ε2": {"0.5 eV": 98, "0.75 eV": 82, "1 eV": 45, "1.25 eV": 22, "1.5 eV": 14, "2 eV": 10, "3 eV": 8.4, "5 eV": 8.9}, "plasmonic_quality_−ε1/ε2_at_633_nm": 0.59, "colour_CIELAB": {"L*": 77, "a*": 2, "b*": 11, "C*": 11}, "sunlight_absorbed_by_an_opaque_piece_percent": 36, "daylight_through_a_10_nm_film_percent": 40, "width_of_hyperbolic_range_eV": 0.0, "absorption_of_a_small_sphere_in_water_um2_per_um3": {"400 to 700 nm": 27, "700 to 1350 nm": 5.2}, "mean_interband_ε2_from_800_to_2500_nm": 50}, "ground_state": {"method": "r²SCAN", "program": "dft", "energy_above_hull_meV_per_atom": 31, "magnetic_order": "none"}, "notes_on_the_results": {"notes": ["The free electrons' plasma energy is 3.87 eV (3.8 across c and 4.1 along c). The mean ε₁ first rises through zero at 3.63 eV, but with an ε₂ of 5.9 that is too damped to count as a plasmon. The lowest zero that is sharp, or has little loss, is the plasmon at 11.97 eV.", "Up to 8 eV, the mean ε₂ of the transitions between bands has local peaks of 11 at 4.8 eV and 7.6 at 6.5 eV. It is already over 1 at 0.3 eV, the lowest energy that is looked at, so no onset is given. A clear window, in which it stays under 1 just above the plasmon, is looked for only where the plasmon lies under 5 eV.", "At 633 nm, depending on the polarisation, it reflects 57% across c and 63% along c, a contrast of 6 points.", "Between 0.5 and 5 eV, a small sphere of it in water absorbs with its most prominent peak at 3.68 eV, where its cross-section for each volume is 47 μm² per μm³ and ε is −2.1 + 5.9i for the polarisation that absorbs most. The sphere's plasmon needs ε₁ near −3.5 and a small ε₂.", "From 4.90 eV to 5.94 eV, ε₁ is negative for one polarisation and positive for another, and that is the widest of several such stretches. But to count as hyperbolic it has to be larger in size than ε₂ in both, and no such range is 0.05 eV wide. Within that stretch it comes nearest at 5.42 eV, where ε is −0.62 + 7.1i across c and 0.53 + 6.1i along c."]}, "run_times": {"this_property": ["r²SCAN single point with independent-particle optics (8 atoms, 400 k-points, 122 bands, k·p interpolation between the k-points): 62 s on 4 vCPUs (AMD EPYC)."]}}